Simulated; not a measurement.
{"formula": "Zn2SeS", "space_group": "R3m", "property": "refractive index and optical absorption", "method": {"name": "r²SCAN by independent particles, moved to HSE06's gap, without excitons, local fields, phonons or spin–orbit coupling", "program": "dft", "known_error": "In our tests on 54 crystals with direct gaps over 1.2 eV, it missed the refractive index measured below the gap by 3% on average, while Abbe numbers were about a quarter too high, and absorption near the edge was often only half the measured."}, "notes": ["The onsets share the error of HSE06's gap. In our tests on 150 semiconductors to which it gave 1 to 4 eV, HSE06 missed the measured gap by 0.3 eV on average, and was up to about 1 eV too narrow in ionic ones.", "The remaining notes are on the crystal's structure and ground state.", "The gap in r²SCAN is typically 20 to 30% too narrow, by our tests."], "caution": "Some of these results are doubtful; see the notes after them.", "structure": {"cell": {"a": 3.908, "c": 19.163}, "sites": [["Zn", "3a", 0, 0, 0], ["Zn", "3a", 0, 0, 0.4926], ["Se", "3a", 0, 0, 0.6207], ["S", "3a", 0, 0, 0.1216]], "relaxed_in": "r²SCAN", "starting_structure": "a calculated one from the Materials Project"}, "values": {"refractive_index_at_long_wavelengths": 2.38, "electronic_permittivity": 5.65, "refractive_index_at_589_nm": 2.5, "birefringence_at_long_wavelengths": 0.002, "birefringence_at_589_nm": 0.001, "abbe_number": null, "onset_of_direct_absorption_at_1_per_μm_eV": 2.69, "onset_above_band_gap_eV": 0.07, "onset_of_direct_absorption_at_10_per_μm_eV": 4.1, "direct_absorption_at_589_nm_per_μm": 0, "efficiency_of_an_ideal_solar_cell_0.5_μm_thick_by_direct_absorption_percent": 8.6}, "ground_state": {"method": "r²SCAN", "program": "dft", "energy_above_hull_meV_per_atom": 13, "magnetic_order": "none"}, "notes_on_the_results": {"notes": ["Every transition is moved up by 0.59 eV, which makes the least direct gap 2.62 eV, as in HSE06. That is also its band gap.", "The transition across r²SCAN's least direct gap, at Γ, is allowed: its Kane energy 2|p|²/m is 5.46 eV, as a mean over polarisations (8.2 across c and 0.00 along c). That is summed over the 2 transitions within about 0.03 eV of the lowest.", "Some polarisation reaches 1 per μm at 2.65 eV, and at 2.84 eV all of them do, a spread of 0.19 eV. By axis, it is first reached at 2.65 eV across c and 2.84 eV along c.", "Up to 10 eV, the mean ε₂, smoothed, has peaks of 17 at 6.7 eV and 8.9 at 8.2 eV.", "The mean index rises by 0.1249 from 656 to 486 nm, for an Abbe number of 12.0, which doesn't count, since the crystal absorbs at or near those wavelengths.", "Sunlight (AM1.5G) offers 4.8 mA/cm² above the band gap of 2.62 eV, of which a film 500 nm thick on a mirror, with no reflection at its front, absorbs 4.0. With only the radiative loss of a perfect absorber with that gap, a film's efficiency would be 8.6%.", "Spin–orbit coupling, which is left out, narrows the least direct gap by 0.13 eV, and may move the onsets by as much."]}, "run_times": {"this_property": ["HSE06 single point with band energies (4 atoms, 108 k-points, bands at 1 k-point): 9 s on 16 vCPUs (AMD EPYC).", "r²SCAN single point with independent-particle optics, 2 runs (4 atoms, 196 k-points): 4 s (1 k-point for the optics, 8 empty bands) and 36 s (17 empty bands) on 4 vCPUs (AMD EPYC).", "Together these used 5.1 vCPU-minutes."]}}